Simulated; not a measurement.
{"formula": "Bi6MnTe10", "space_group": "R-3m", "property": "relaxed structure and formation energy", "method": {"name": "r²SCAN+rVV10", "program": "dft", "known_error": "On layered crystals in our tests, it missed measured formation enthalpies by 0.08 eV per atom and volumes by 1.9% on average. Its competing phases and elements may have used one too. Put on one zero, their energies agreed within 0.13 meV per atom in nine of ten, but about one magnetic run in fifty ended in another state."}, "notes": ["The values with spin–orbit coupling rest on a further run, with no atom moved and the spins started along c. All the others leave it out. In our tests on four compounds of Pb, formation energies lay 0.12 eV per atom below measured enthalpies on average without the coupling, and 0.03 below with it.", "The hull is built from a list of measured and predicted phases of these elements, in the same method. Most of those were relaxed by a learned potential and then loosely by DFT, which in a few left the potential's cell as it was.", "In our tests the cohesive energies of 22 transition metals missed by 0.4 eV per atom on average, and a compound carries its elements' errors in proportion.", "Without spin–orbit coupling, which lowers free atoms of Tl, Pb, Bi and Po, the cohesive energy is too high.", "A label such as Bi1 counts that element's sites, in the structure's order.", "Our list of phases has no other structure of this formula, so none was compared.", "Its band edges weren't searched for again with spin–orbit coupling, so its gap with that may be too wide. Its two gaps alone don't show whether spin–orbit coupling has inverted the bands.", "Without spin–orbit coupling, the gap in r²SCAN+rVV10 of a compound of Pb, Bi or Po can be far wider than the real one, as it is in PbTe and Bi₂Te₃.", "With spin–orbit coupling a gap in r²SCAN+rVV10 is usually too narrow, unless the bands are inverted, so it needn't be nearer the real one than the gap without.", "r²SCAN+rVV10 can choose the wrong magnetic order, or give one to a crystal that really has none."], "caution": "Some of these results are doubtful; see the notes after them.", "structure": {"cell": {"a": 4.361, "c": 104.449}, "sites": [["Bi", "6c", 0, 0, 0.2368], ["Bi", "6c", 0, 0, 0.2984], ["Bi", "6c", 0, 0, 0.4692], ["Mn", "3a", 0, 0, 0], ["Te", "6c", 0, 0, 0.0513], ["Te", "6c", 0, 0, 0.1162], ["Te", "6c", 0, 0, 0.181], ["Te", "6c", 0, 0, 0.348], ["Te", "6c", 0, 0, 0.4133]], "relaxed_in": "r²SCAN+rVV10", "before_relaxation": {"source": "a guess, made by putting other elements into another crystal's structure, and relaxing or resizing it with learned potentials", "space_group": "R-3m", "cell": {"a": 4.382, "c": 106.505}, "sites": [["Bi", "6c", 0, 0, 0.2364], ["Bi", "6c", 0, 0, 0.2989], ["Bi", "6c", 0, 0, 0.4689], ["Mn", "3a", 0, 0, 0], ["Te", "6c", 0, 0, 0.0505], ["Te", "6c", 0, 0, 0.1163], ["Te", "6c", 0, 0, 0.1815], ["Te", "6c", 0, 0, 0.3478], ["Te", "6c", 0, 0, 0.414]]}}, "values": {"formation_energy_eV_per_atom": -0.299, "energy_above_hull_meV_per_atom": 4, "cohesive_energy_eV_per_atom": 2.87, "band_gap_eV": 0.76, "gap_is_direct": false, "least_direct_gap_eV": 0.77, "density_g_per_cm3": 7.49, "volume_Å3_per_atom": 33.73, "magnetic_order": "ferromagnetic", "kind_of_order_is_decided_in_this_method": false, "net_moment_μB_per_formula_unit": 5.0, "formation_energy_with_spin_orbit_eV_per_atom": -0.229, "band_gap_with_spin_orbit_eV": 0.05, "dimensions_of_bonding": 2, "is_polar": false, "nearest_neighbours_Å": {"Mn–Te": 2.95, "Bi–Te": 3.04}, "neighbours": {"Bi1, Bi2 and Bi3": "6 Te at 3.04 to 3.29 Å [BiTe₆ octahedron, angles 83 to 93°]", "Mn": "6 Te at 2.95 Å [MnTe₆ octahedron, angles 85 to 95°]", "Te1, Te3 and Te5": "3 Bi at 3.04 to 3.05 Å", "Te2": "6 Bi at 3.25 Å", "Te4": "3 Mn at 2.95 Å and 3 Bi at 3.29 Å"}, "lowest_mixture_of_other_formulas": [{"formula": "Bi2Te3", "space_group": "R-3m", "share_of_atoms": 0.882, "formation_energy_eV_per_atom": -0.268, "structure_is_from": "the Materials Project"}, {"formula": "MnTe", "space_group": "P4/nmm", "share_of_atoms": 0.118, "formation_energy_eV_per_atom": -0.568, "structure_is_from": "our own calculations"}], "energy_above_that_mixture_meV_per_atom": 4}, "notes_on_the_results": {"notes": ["DFT reaches this structure both by itself and after a learned potential has taken the relaxation's first steps. No distortion of lower symmetry was looked for, except any that an order of spins or orbitals brings, so the crystal may be unstable against one.", "Through their 6 Te, Bi1 and Bi3 each share edges with 9 Bi, and corners with 3 Bi (Bi–Te–Bi 180°). Through its 6 Te, Bi2 shares edges with 6 Bi and 3 Mn, and corners with 3 Mn. Through its 6 Te, Mn shares edges with 6 Bi and 6 Mn, and corners with 6 Bi.", "The strongest bonds, judged by their lengths, form layers, and the shortest contact between those is Te–Te at 3.90 Å.", "The formation energy is relative to rhombohedral Bi, antiferromagnetic δ-Mn (lower in r²SCAN+rVV10 than its usual form) and trigonal Te.", "The MnTe in the mixture lies 12 meV per atom below its usual form, which is in space group P6_3/mmc (COD 1537607).", "The relaxed crystal is itself among the listed phases, one built by analogy with a form of PbBi₆Te₁₀.", "The magnetic order is undecided, since the lowest states are too close to rank with confidence.", "The band gap runs from the top of the valence bands at Γ in the minority spin to the bottom of the conduction bands at Γ in the other. The least direct gap within one spin lies at Γ."]}, "run_times": {"relaxation_and_ground_state": ["The learned potential PET-OMat, first guess at the structure, which DFT may not use (17 atoms): 8 s on 4 vCPUs (AMD EPYC).", "r²SCAN+rVV10 single point, 11 runs (spin-polarised): from 10 s (17 atoms, 49 k-points, light settings) to 40 s (34 atoms, 64 k-points, light settings) on 16 vCPUs (AMD EPYC), summing to 3.5 min.", "r²SCAN+rVV10 relaxation, 5 runs (spin-polarised): from 21 s (17 atoms, 100 k-points, 2 steps) to 43 s (34 atoms, 100 k-points, 2 steps) on 16 vCPUs (AMD EPYC), summing to 2.5 min.", "r²SCAN+rVV10 single point with band energies, 3 runs (17 atoms, spin-polarised): from 21 s (49 k-points, bands at 9 k-points) to 41 s (200 k-points, bands at 35 k-points) on 16 vCPUs (AMD EPYC), summing to 88 s.", "r²SCAN+rVV10+SOC single point with band energies (17 atoms, 49 k-points, bands at 9 k-points): 5.8 min on 16 vCPUs (AMD EPYC).", "Together these used 3.5 vCPU-hours."]}}